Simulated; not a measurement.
{"formula": "Rb2CoI4", "space_group": "P2_1/m", "property": "electronic permittivity and Born charges", "method": {"name": "HSE06 perturbation theory, with the ions held, on the structure from r²SCAN+U+rVV10 (U = 2.3 eV on Co), in its magnetic order and averaged over that order's domains", "program": "dft", "known_error": "In our tests of HSE06 on 15 magnetic insulators, beside four in which it gave no value or didn't finish, the electronic permittivity was typically 6% from the measured one, and no crystal's mean error was much over 10%, except in two compounds of Eu, whose values were 20 and 51% too high."}, "notes": ["The indices and the reflectance, at normal incidence, hold well below the gap and above the vibrations, and the polarisability is by Clausius and Mossotti's relation. A single permittivity is a mean over directions, and the single index and the reflectance follow from the mean electronic permittivity. The principal indices are listed lowest first, and the birefringence is their spread.", "Tensors have x along a and y in the plane of a and b, and a Born tensor is that of the atom at its site's listed position, with a row for each direction of the field. An element's sites are numbered in the structure's order.", "The structure's stability wasn't tested in HSE06.", "The values leave out spin–orbit coupling.", "The remaining notes are on the crystal's structure and ground state.", "In our tests on five chlorides and bromides, the gap in r²SCAN with a U was up to 1.5 eV too narrow.", "With spin–orbit coupling a gap in r²SCAN+U+rVV10 is usually too narrow, so it needn't be nearer the real one than the gap without.", "r²SCAN+U+rVV10 can choose the wrong magnetic order, or give one to a crystal that really has none."], "caution": "The crystal's structure or ground state is in some doubt; see the notes after the results.", "values": {"electronic_permittivity": 3.24, "refractive_index": 1.8, "principal_refractive_indices": [1.789, 1.797, 1.816], "birefringence": 0.026, "reflectance_below_the_gap": 0.082, "electronic_polarisability_Å3_per_formula_unit": 30.1, "electronic_permittivity_tensor": [[3.22, 0, -0.01], [0, 3.3, 0], [-0.01, 0, 3.21]], "born_charges_e": [{"site": "Rb1", "mean": 1.21, "tensor": [[1.31, 0, -0.07], [0, 1.17, 0], [-0.01, 0, 1.14]]}, {"site": "Rb2", "mean": 1.33, "tensor": [[1.24, 0, 0.03], [0, 1.27, 0], [-0.03, 0, 1.49]]}, {"site": "Co", "mean": 1.52, "tensor": [[1.52, 0, -0.08], [0, 1.51, 0], [-0.06, 0, 1.54]]}, {"site": "I1", "mean": -1.05, "tensor": [[-1.39, 0, 0.42], [0, -0.75, 0], [0.41, 0, -1.02]]}, {"site": "I2", "mean": -1.04, "tensor": [[-0.87, 0, -0.17], [0, -0.74, 0], [-0.21, 0, -1.52]]}, {"site": "I3", "mean": -0.99, "tensor": [[-0.91, -0.18, -0.06], [-0.25, -1.23, -0.11], [-0.05, -0.07, -0.82]]}]}, "structure": {"cell": {"a": 7.582, "b": 8.03, "c": 10.288, "beta": 109.76}, "sites": [["Rb", "2e", 0.1972, 0.25, 0.0377], ["Rb", "2e", 0.2972, 0.25, 0.5866], ["Co", "2e", 0.8014, 0.25, 0.2146], ["I", "2e", 0.5804, 0.25, 0.3607], ["I", "2e", 0.631, 0.25, 0.9459], ["I", "4f", 0.0242, 0.5056, 0.2792]], "relaxed_in": "r²SCAN+U+rVV10 (U = 2.3 eV on Co)", "starting_structure": "a measured one from the Crystallography Open Database"}, "ground_state": {"method": "r²SCAN+U+rVV10", "program": "dft", "energy_above_hull_meV_per_atom": 0, "magnetic_order": "antiferromagnetic"}, "notes_on_the_results": {"notes": ["The remaining notes are on the crystal's structure and ground state.", "The ground state's band edges weren't searched for again with spin–orbit coupling, so its gap with that may be too wide."]}, "run_times": {"this_property": ["HSE06 single point (28 atoms, 9 k-points, spin-polarised): 84 min on 16 vCPUs (AMD EPYC).", "HSE06 DFPT permittivity and Born charges with their ground state (28 atoms, 9 k-points, further k-points of its own for the field's response, spin-polarised): 55 min on 32 vCPUs (AMD EPYC).", "Together these used 52 vCPU-hours."]}}